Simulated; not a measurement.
{"formula": "AuAsSe", "space_group": "Pca2_1", "property": "piezoelectric response", "method": {"name": "r²SCAN+rVV10, from the Berry phases and stresses of strained cells, the Born charges and the vibrations at Γ, at 0 K, with the response to a field in r²SCAN", "program": "dft", "known_error": "In our tests of r²SCAN on three crystals like wurtzite, d₃₃ was 2 to 20% from the measured one, and a soft crystal's coefficients, or those whose electrons' and atoms' parts largely cancel, can be much further off."}, "notes": ["The coefficients are the independent ones of one domain, in Voigt's notation, with x along a and y in the plane of a and b. e is for a held strain, and d for a free crystal. Both change sign in the inverted crystal.", "The values leave out spin–orbit coupling.", "The remaining notes are on the crystal's structure and ground state.", "The crystal lies 16 meV per atom above another structure of this formula, one from our own calculations in space group Pbca."], "caution": "Some of these results are doubtful; see the notes after them.", "values": {"largest_longitudinal_e_C_per_m2": 0.24, "largest_longitudinal_d_pC_per_N": 3.1, "largest_shear_d_pC_per_N": 7.6, "size_of_hydrostatic_d_pC_per_N": 2.4, "largest_longitudinal_g_mV_m_per_N": 16.0, "largest_thickness_coupling_k2_percent": 0.2, "largest_shear_thickness_coupling_k2_percent": 0.4, "largest_clamped_film_e31f_C_per_m2": 0.15, "largest_harvesting_figure_GPa": 0.12, "e_C_per_m2": {"e15": 0.01, "e24": 0.18, "e31": -0.1, "e32": 0.1, "e33": 0.22}, "d_pC_per_N": {"d15": 1.4, "d24": 4.3, "d31": -6.5, "d32": 1.1, "d33": 3.0}, "elastic_constants_GPa": {"C11": 34.6, "C12": 23.6, "C13": 32.6, "C22": 163, "C23": 25.9, "C33": 131, "C44": 40.7, "C55": 9.8, "C66": 5.6}}, "structure": {"cell": {"a": 8.079, "b": 5.978, "c": 5.791}, "sites": [["Au", "4a", 0.0025, 0.2413, 0], ["As", "4a", 0.1003, 0.1348, 0.3932], ["Se", "4a", 0.0964, 0.6386, 0.1003]], "relaxed_in": "r²SCAN+rVV10", "starting_structure": "a calculated one from the Open Quantum Materials Database"}, "ground_state": {"method": "r²SCAN+rVV10", "program": "dft", "energy_above_hull_meV_per_atom": 16, "magnetic_order": "none"}, "notes_on_the_results": {"notes": ["The longitudinal e is largest in size along (x, y, z) = (0.00, 0.61, 0.80), at +0.24 C/m². Of that, +0.40 comes from the electrons with the atoms held, and −0.16 from the atoms' shifts, to which the vibration at 155 cm⁻¹ (63% Se and 31% As, by kinetic energy) gives −0.15.", "A plate's most nearly longitudinal thickness vibration has a coupling k² of up to 0.2%, with the plate's normal along (x, y, z) = (0.00, 0.58, 0.81). Along it, the static permittivity with the cell held is 22.0, and the stiffness against stretching is 124 GPa. A shear thickness vibration's k² is up to 0.4%, with the normal along b. Its motion is along (x, y, z) = (0.00, 0.00, 1.00), with an e of 0.18 C/m² in size and a stiffness at zero field of 40.7 GPa. The static permittivity along that normal is 21.2.", "In a film that its substrate holds in the plane, the transverse coefficient e₃₁,f, which is the charge on its faces for a stretch in the plane, is up to 0.15 C/m² in size, with the film's normal along c. With that normal, e₃₁,f is −0.15 C/m² for a stretch along (x, y, z) = (1.00, 0.00, 0.00), against +0.06 for one across that. Of the −0.15, −0.51 comes from the electrons with the atoms held, and +0.36 from the atoms' shifts, to which the vibration at 247 cm⁻¹ (52% As and 48% Se, by kinetic energy) gives +0.23. The harvesting figure e₃₁,f²/ε is up to 0.12 GPa, with the normal along c, where the film's relative permittivity is 22.4.", "In size, the largest longitudinal d is 3.1 pC/N, along (x, y, z) = (0.00, 0.49, 0.87). The largest voltage coefficient g of a plate with electrodes on its faces, which is d over the free crystal's permittivity, both along its normal, is 16.0 mV m/N, along (x, y, z) = (0.00, 0.53, 0.85). The largest shear coefficient of any cut is 7.6 pC/N in size, with the field along c, and the shear in the plane normal to the field. The hydrostatic coefficient, which is the polarisation that an equal pressure on all sides gives, is 2.4 pC/N in size. For a field along the polar axis, in whichever sense gives the larger result, the least of the three principal strain coefficients is −3.0 pC/N.", "The lowest vibration at Γ, at 20 cm⁻¹, is too near zero to tell whether the crystal would distort.", "The remaining notes are on the crystal's structure and ground state.", "In r²SCAN+rVV10, a gap as narrow as this crystal's is often half the real one, or less."]}, "run_times": {"this_property": ["r²SCAN+rVV10 finite-difference Γ-point phonons with their ground state (12 atoms, 150 k-points): 5.2 min on 16 vCPUs (Intel Xeon).", "r²SCAN DFPT permittivity and Born charges with their ground state (12 atoms, 150 k-points, further k-points of its own for the field's response): 87 s on 16 vCPUs (AMD EPYC).", "r²SCAN+rVV10 single point with Berry-phase polarisation, 7 runs (12 atoms, 384 k-points): 26 to 66 s each on 16 vCPUs (Intel Xeon), summing to 5.3 min.", "Together these used 3.2 vCPU-hours."]}}